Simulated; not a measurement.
{"material": "Im-3m Ta(110) on Pm-3m HfIr₃(110)", "family": "joints between two conductors", "design": {"substrate": "HfIr3", "film": "Ta", "fit": 1}, "method": "One abrupt interface between two stoichiometric slabs in vacuum, at 0 K, with the film strained to the substrate. Indices are on the axes of each space group's standard setting. Each crystal was relaxed beforehand in r²SCAN+rVV10 in VASP. The learned potential PET-MAD ranked its faces and endings, and with D3 chose the arrangement, and but for magnetic metals and some other magnets set the film's thinning and inner displacements and each slab's far face, which DFT holds as they are. r²SCAN+rVV10 in our DFT code (PAW, 480 eV, dipole correction) relaxed up to 6 Å on each side of the interface, and the same atoms of each slab alone, for up to three pairs of endings. The values are those of the pair with the highest work of separation less the cost of its two cuts, which is the potential's less what the bare slabs gain in DFT.", "check_against_measurements": {"summary": "The works were compared with published values for 30 pairs. The 6 pairs of solid elements, whose values rest on estimated surface energies, were 0.27 J/m² off (root mean square), but the 24 of a metal on a carbide, nitride or boride, mostly measured as liquid drops and then raised by 28% (the median by which the solid metals' calculated surface energies exceed their liquids' measured surface tensions), were 1.3 J/m² too high on average, and their differences hardly beat predicting none (1.15 against 1.26 J/m²). The work functions of 41 faces, nearly all of elements, were 0.31 eV off, and 0.11 eV too low on average. Works between other compounds, and the distance, are unchecked. About a fifth of the library was added after this comparison: most of its magnets, ordered alloys and semimetals, every crystal of over 24 atoms, and those with Pr, Nd or a noble gas.", "properties": {"work of separation": {"bar": "missed, with an error in a change of 1.18 J/m², against a bar of 0.45 and 1.44 for predicting no change", "least_change_taken_as_resolved": "1.45 J/m²"}, "contact potential": {"bar": "missed, with an error in a change of 0.41 eV, against a bar of 0.30 and 0.82 for predicting no change", "least_change_taken_as_resolved": "0.45 eV"}}}, "warnings": ["Nothing tests how far the two crystals would react in time, or whether this interface could be grown. Other faces, endings or oxygen contents can give very different values."], "substrate": {"formula": "HfIr3", "space_group": "Pm-3m", "lattice_lengths_A": [3.926, 3.926, 3.926], "face": "(110)", "cells_in_the_ending": 1, "outer_planes_before_relaxing": "Ir₂, HfIr at 1.4 Å, Ir₂ at 2.8 Å", "on_the_relaxed_bare_face": "each element's outermost atom lies at a depth of 0.0 Å for Ir and 1.3 Å for Hf", "bare_work_function_eV": 4.74}, "film": {"formula": "Ta", "space_group": "Im-3m", "lattice_lengths_A": [3.294, 3.294, 3.294], "face": "(110)", "cells_in_the_ending": 1, "outer_planes_before_relaxing": "Ta, Ta at 2.3 Å", "note": "The lattice lengths are the unstrained crystal's, and the bare levels the strained film's.", "bare_work_function_eV": 5.07}, "fit": "6 cells of Ta(110) on 2 of HfIr₃(110), with [1-1-1] along [1-10], in 43.6 Å² and 70 atoms; the film is strained by −2.7% and −2.7% in the plane and +3.0% along its normal", "values": {"work_of_separation_J_per_m2": 5.89, "shortest_distance_across_A": 2.53, "contact_potential_eV": 0.33}, "standard_errors": {}, "definitions": {"work_of_separation_J_per_m2": "The energy to part the interface into two relaxed slabs, with the film still strained.", "shortest_distance_across_A": "The shortest distance between an atom of the substrate and one of the film.", "contact_potential_eV": "The film's work function less the substrate's, on the bare faces that join."}, "search": ["the learned potential PET-MAD, with D3's dispersion, relaxed 32 placings of 2 pairs of endings, and has a work of separation of 6.14 J/m² for this one", "HfIr₃ ends, before relaxing and in one cell of its face, in Ir₂, HfIr at 1.4 Å, Ir₂ at 2.8 Å"], "other_endings": [], "bonding": "shortest distance across 2.53 Å (Ta–Ir, the film's atom first); contacts within 1.17 times their covalent radii and 0.7 Å of both atoms' shortest: Ta–Ir 27.5 per nm² at 2.53–2.75 Å", "structure": {"cell_A": [[0.0, 5.552, 0.0], [-7.852, 0.0, 0.0], [0.0, 0.0, 38.4]], "symbols": "Hf Ir Ir Ir Hf Ir Ir Ir Hf Ir Ir Ir Hf Ir Ir Ir Hf Ir Ir Ir Hf Ir Ir Ir Hf Ir Ir Ir Hf Ir Ir Ir Hf Ir Ir Ir Hf Ir Ir Ir Ta Ta Ta Ta Ta Ta Ta Ta Ta Ta Ta Ta Ta Ta Ta Ta Ta Ta Ta Ta Ta Ta Ta Ta Ta Ta Ta Ta Ta Ta", "substrate_atoms": 40, "positions_from_the_learned_potential_A": [[-3.93, 2.78, 7.26], [-3.92, 5.55, 7.28], [-1.96, 4.17, 8.49], [-1.96, 1.38, 8.5], [-3.93, 5.55, 9.96], [-3.92, 2.77, 9.91], [-1.96, 1.39, 11.32], [-1.96, 4.16, 11.32], [-3.93, 2.78, 12.72], [-3.93, 0.0, 12.72], [-1.96, 4.16, 14.1], [-1.96, 1.39, 14.1], [-3.93, 0.0, 15.5], [-3.92, 2.78, 15.5], [-1.96, 1.4, 16.86], [-1.97, 4.18, 16.88], [-3.93, 2.78, 18.24], [-3.92, 0.0, 18.31], [-1.94, 4.03, 19.64], [-1.98, 1.2, 19.62], [-0.0, 2.78, 7.26], [-7.85, 5.55, 7.28], [-5.89, 4.17, 8.49], [-5.89, 1.38, 8.5], [-0.0, 5.55, 9.96], [-7.85, 2.77, 9.91], [-5.89, 1.39, 11.32], [-5.89, 4.16, 11.32], [0.0, 2.78, 12.72], [0.0, 0.0, 12.72], [-5.89, 4.16, 14.1], [-5.89, 1.39, 14.1], [-0.0, 0.0, 15.51], [-7.85, 2.78, 15.49], [-5.89, 1.38, 16.87], [-5.89, 4.16, 16.86], [-7.85, 2.78, 18.23], [-7.85, 0.0, 18.35], [-5.87, 4.36, 19.62], [-5.92, 1.52, 19.64], [-0.02, 4.15, 31.14], [-1.33, 3.23, 28.86], [-0.02, 4.15, 26.44], [-1.3, 3.29, 24.02], [-0.02, 4.16, 21.5], [-2.64, 5.08, 31.14], [-3.95, 4.15, 28.86], [-2.64, 5.08, 26.44], [-3.95, 4.16, 24.06], [-2.65, 5.22, 21.76], [-5.26, 0.45, 31.14], [-6.56, 5.08, 28.86], [-5.26, 0.45, 26.44], [-6.6, 5.03, 24.03], [-5.25, 0.32, 21.77], [-0.02, 1.38, 31.14], [-1.33, 0.45, 28.86], [-0.02, 1.38, 26.44], [-1.3, 0.51, 24.02], [-0.01, 1.38, 21.5], [-2.64, 2.3, 31.14], [-3.95, 1.38, 28.86], [-2.64, 2.3, 26.44], [-3.94, 1.38, 24.06], [-2.63, 2.44, 21.72], [-5.26, 3.23, 31.14], [-6.56, 2.3, 28.86], [-5.26, 3.23, 26.44], [-6.6, 2.25, 24.02], [-5.27, 3.1, 21.73]], "relaxed_positions_A": [[-3.93, 2.78, 7.26], [-3.92, 5.55, 7.28], [-1.96, 4.17, 8.49], [-1.96, 1.38, 8.5], [-3.93, 5.55, 9.96], [-3.92, 2.77, 9.91], [-1.96, 1.39, 11.32], [-1.96, 4.16, 11.32], [-3.93, 2.78, 12.72], [-3.93, 0.0, 12.72], [-1.96, 4.16, 14.1], [-1.96, 1.39, 14.1], [-3.93, -0.0, 15.5], [-3.93, 2.78, 15.5], [-1.96, 1.39, 16.87], [-1.97, 4.18, 16.89], [-3.93, 2.78, 18.24], [-3.93, -0.0, 18.32], [-1.93, 4.02, 19.65], [-2.0, 1.21, 19.62], [0.0, 2.78, 7.26], [-7.85, 5.55, 7.28], [-5.89, 4.17, 8.49], [-5.89, 1.38, 8.5], [-0.0, 5.55, 9.96], [-7.85, 2.77, 9.91], [-5.89, 1.39, 11.32], [-5.89, 4.16, 11.32], [0.0, 2.78, 12.72], [0.0, 0.0, 12.72], [-5.89, 4.16, 14.1], [-5.89, 1.39, 14.1], [-0.0, -0.0, 15.51], [-7.85, 2.78, 15.5], [-5.88, 1.37, 16.89], [-5.89, 4.16, 16.87], [-7.85, 2.78, 18.23], [-7.85, -0.0, 18.39], [-5.86, 4.35, 19.62], [-5.92, 1.53, 19.65], [-0.01, 4.16, 31.18], [-1.32, 3.24, 28.9], [-0.01, 4.16, 26.48], [-1.28, 3.3, 24.06], [-0.02, 4.17, 21.49], [-2.63, 5.09, 31.18], [-3.94, 4.16, 28.9], [-2.63, 5.09, 26.48], [-3.95, 4.17, 24.12], [-2.65, 5.22, 21.8], [-5.25, 0.46, 31.18], [-6.56, 5.09, 28.9], [-5.25, 0.46, 26.48], [-6.6, 5.03, 24.07], [-5.24, 0.33, 21.81], [-0.01, 1.38, 31.18], [-1.32, 0.46, 28.9], [-0.01, 1.39, 26.48], [-1.28, 0.52, 24.07], [-0.01, 1.39, 21.49], [-2.63, 2.31, 31.18], [-3.94, 1.39, 28.9], [-2.63, 2.31, 26.48], [-3.93, 1.38, 24.12], [-2.61, 2.44, 21.74], [-5.25, 3.23, 31.18], [-6.56, 2.31, 28.9], [-5.25, 3.24, 26.48], [-6.6, 2.25, 24.06], [-5.27, 3.11, 21.74]], "largest_force_eV_per_A": 0.009}, "run_times": ["structure search with the learned potential PET-MAD and D3 (70 atoms): 132 s on 16 vCPUs (Intel Xeon).", "r²SCAN+rVV10 relaxation of a slab in our DFT code, 3 runs (30 to 70 atoms): 89 to 230 s each on 16 vCPUs (Intel Xeon).", "r²SCAN+rVV10 single point of a slab in our DFT code, 3 runs (30 to 70 atoms): 56 to 281 s each on 16 vCPUs (Intel Xeon)."]}